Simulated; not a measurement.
{"formula": "K3Sm(BO3)2", "space_group": "Pnma", "property": "lattice thermal conductivity", "of": {"temperature_K": 300}, "method": {"name": "harmonic phonons by finite displacements in r²SCAN", "program": "Our DFT code for the forces and phonopy 4.13 for the interpolation, with our own scripts for the force constants and sums", "known_error": "In our tests of r²SCAN, 11 of 136 crystals with a measured structure had an imaginary mode, and in 7 crystals whose lowest mode was at 20i to 73i cm⁻¹, VASP's lay within 9 cm⁻¹ of it."}, "notes": ["Our tests of these vibrations against measurement had no crystal with a partly filled 4f shell in the core.", "The remaining notes are on the crystal's structure and ground state.", "Sm is calculated as trivalent, with its 4f electrons held in the core, so their moment and levels are left out. Its PAW file is pslibrary's, regenerated with an added f projector that was set by agreement with VASP.", "Sm's empty 4f level may really lie below the conduction band, and narrow the gap.", "The gap in r²SCAN is usually too narrow, unless a real 4f level lies inside it."], "caution": "Some of these results are doubtful; see the notes after them.", "values": {"conductivity_W_per_m_K": null}, "structure": {"cell": {"a": 8.982, "b": 7.129, "c": 11.149}, "sites": [["K", "4c", 0.0609, 0.25, 0.1323], ["K", "8d", 0.1967, 0.0035, 0.4038], ["Sm", "4c", 0.1278, 0.25, 0.6699], ["B", "4c", 0.4106, 0.25, 0.1156], ["B", "4c", 0.4392, 0.25, 0.6252], ["O", "4c", 0.0908, 0.25, 0.8859], ["O", "4c", 0.34, 0.25, 0.5323], ["O", "4c", 0.3804, 0.25, 0.7419], ["O", "4c", 0.4911, 0.25, 0.0094], ["O", "8d", 0.1285, 0.5813, 0.669]], "relaxed_in": "r²SCAN", "starting_structure": "a calculated one from the Materials Project"}, "ground_state": {"method": "r²SCAN", "program": "our DFT code", "energy_above_hull_meV_per_atom": 0, "magnetic_order_without_4f_moments": "none"}, "notes_on_the_results": {"notes": ["No conductivity was calculated, since the Boltzmann equation needs every phonon to be real.", "There are imaginary modes at 2 of the 8 wavevectors that were calculated. The lowest calculated mode is 25i cm⁻¹ at Γ. It has 87% of its kinetic energy on K and 12% on O, and moves the atoms mostly along b. K moves furthest. So the crystal would probably distort at 0 K, unless zero-point motion prevents it. Heat can make such a structure stable, which harmonic phonons can't show.", "The remaining notes are on the crystal's structure and ground state.", "Learned potentials relaxed some other structures of this formula and put them higher, and DFT didn't calculate them, so one may still be lower."]}, "run_times": {"this_property": ["Our DFT code, r²SCAN single point (48 atoms, 16 k-points): 50 s on 4 vCPUs (AMD EPYC).", "Our DFT code, r²SCAN single point, 183 runs: from 17 s (48 atoms, 16 k-points) to 59 s (96 atoms, 8 k-points) on 16 vCPUs (AMD EPYC), summing to 1.9 h.", "Our DFT code, r²SCAN DFPT permittivity and Born charges with their ground state (48 atoms, 18 k-points): 6.4 min on 16 vCPUs (AMD EPYC).", "phonopy, phonon spectrum and thermal properties from given force constants (48 atoms): 13 s on 4 vCPUs (AMD EPYC).", "phonopy, phonon density of states from given force constants (48 atoms): 4 s on 4 vCPUs (AMD EPYC).", "Together these used 32 vCPU-hours."]}}